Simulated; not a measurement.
{"formula": "Sr3Al3NbSi2O14", "space_group": "P321", "property": "electric field gradients and quadrupole couplings", "method": {"name": "r²SCAN", "program": "dft", "known_error": "In our tests on 74 crystals, 83 quadrupole couplings of various elements lay typically 10% from the measured ones, and within 25% four times in five, though small ones can be far off."}, "notes": ["The gradients are for atoms at rest. Vzz is the tensor's principal value of largest size. A coupling is the size of eQVzz/h, for the isotope's tabulated quadrupole moment Q (Stone, IAEA, INDC(NDS)-0833, 2021). A site's number counts its element's sites in the structure's order.", "The remaining notes are on the crystal's structure and ground state.", "In a wide-gap oxide of Ti, V, Nb, Ta, Mo or W, the gap in r²SCAN is typically 0 to 15% below the measured edge of absorption, by our tests."], "values": {"sites": {"Sr": {"Vzz_1e21_V_per_m2": 3.71, "asymmetry": 0.07, "isotope": "87Sr", "quadrupole_coupling_size_MHz": 27.4, "highest_NQR_line_MHz": 4.56}, "Al": {"Vzz_1e21_V_per_m2": -2.21, "asymmetry": 0.05, "Vzz_axis": "at 27° to its shortest bond (to O)", "isotope": "27Al", "quadrupole_coupling_size_MHz": 7.83, "highest_NQR_line_MHz": 2.35}, "Nb": {"Vzz_1e21_V_per_m2": -4.79, "asymmetry": 0.0, "isotope": "93Nb", "quadrupole_coupling_size_MHz": 37.1, "highest_NQR_line_MHz": 6.18}, "Si": {"Vzz_1e21_V_per_m2": -2.38, "asymmetry": 0.0}, "O1": {"Vzz_1e21_V_per_m2": 3.63, "asymmetry": 0.0, "isotope": "17O", "quadrupole_coupling_size_MHz": 2.25, "highest_NQR_line_MHz": 0.675}, "O2": {"Vzz_1e21_V_per_m2": 2.44, "asymmetry": 0.26, "isotope": "17O", "quadrupole_coupling_size_MHz": 1.51, "highest_NQR_line_MHz": 0.448}, "O3": {"Vzz_1e21_V_per_m2": 5.21, "asymmetry": 0.16, "isotope": "17O", "quadrupole_coupling_size_MHz": 3.23, "highest_NQR_line_MHz": 0.963}}}, "structure": {"cell": {"a": 8.229, "c": 5.009}, "sites": [["Sr", "3e", 0.426, 0, 0], ["Al", "3f", 0.7421, 0, 0.5], ["Nb", "1a", 0, 0, 0], ["Si", "2d", "1/3", "2/3", 0.4708], ["O", "2d", "1/3", "2/3", 0.7896], ["O", "6g", 0.1026, 0.2231, 0.7632], ["O", "6g", 0.1649, 0.6938, 0.3412]], "relaxed_in": "r²SCAN", "starting_structure": "a calculated one from the Materials Cloud three-dimensional crystals database, as copied in the data set Massive Atomic Diversity"}, "ground_state": {"method": "r²SCAN", "program": "dft", "energy_above_hull_meV_per_atom": 0, "magnetic_order": "none"}, "notes_on_the_results": {"notes": ["By Löwdin's projections, Al's p orbital along the axis of Vzz holds 0.42 electrons, and the two across it 0.39 each on average. These counts move charge from anions to cations, so they compare only between sites with like neighbours, and to about 0.03 electron. So small an imbalance says little about the gradient."]}, "run_times": {"this_property": ["r²SCAN single point with electric field gradients (23 atoms, 180 k-points): 15 s on 4 vCPUs (AMD EPYC).", "r²SCAN single point (23 atoms, 180 k-points): 24 s on 4 vCPUs (AMD EPYC).", "Together these used 2.6 vCPU-minutes."]}}